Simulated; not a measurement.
{"material": "amorphous Hf₆₈Ta₂₆Zr₆ oxide", "family": "amorphous high-κ oxides", "design": {"base": "Hf", "second": "Ta", "second_percent": 26, "third": "Zr", "third_percent": 6, "fourth": null, "fourth_percent": 0, "nitrogen": 0}, "nominal_atomic_percent": {"Hf": 21.73, "O": 68.05, "Ta": 8.31, "Zr": 1.92}, "method": "One cell of this glass, which learned potentials quenched from the melt and DFT then relaxed. One cell's values scatter about the glass's. Springs kept the hot anions from pairing. So fast a quench leaves more disorder than a real glass has, and the composition may really crystallise or unmix. VASP then calculated the cells in r²SCAN+rVV10 at one k-point, without spin. A cell counts as relaxed if no force is over 0.15 eV/Å. A learned potential proposes how the ions follow a strain or a field, and directions in which it slides are pinned. That can leave one cell's modulus a fifth too high. The moduli are Voigt's averages, an upper bound. Neighbours are counted within 1.32 times the cation's usual distance to its three nearest anions, and their means are over the cations. The mean bond length averages each kind of bond's median. The formation energy is from the elements' crystals and molecules, whose runs had their own cutoff and k-meshes, with no correction. The electrons' responses are plain r²SCAN's. The spectrum is of independent electrons on a finer mesh, with the empty bands raised by HSE06's shift. Tauc's line is fitted where α is 30,000 to 200,000 per cm, and no gap is given where it ends well below the cells' lowest transitions. The index is at 633 nm, from ε∞ in a finite field, with that spectrum's dispersion.", "check_against_measurements": {"summary": "Against measurements on dense films and bulk glasses of oxides and oxynitrides, this method's mean error, and its root-mean-square error in a change, were: density 1% low and 5% (45 cases); Young's modulus 18% low and 21% (29 cases); index 1% high and 3% (34 cases); dielectric constant κ 3% low and 37% (76 cases); Tauc gap 13% low and 23% (31 cases, and 1 with no value). Over amorphous materials of all sorts, they were 1% high and 2% for 50 bond lengths, and 1% high and 13% for 53 coordination numbers. No formation energy or thermal conductivity was compared.", "properties": {"density": {"bar": "met", "least_change_taken_as_resolved": "12%"}, "Young's modulus": {"bar": "missed, with an error in a change of 21% (23% among films), against a bar of 11% and 64% for predicting no change", "least_change_taken_as_resolved": "26%"}, "refractive index": {"bar": "missed, with an error in a change of 4.1% among films, against a bar of 3.5% and 19% for predicting no change", "least_change_taken_as_resolved": "7%"}, "dielectric constant κ": {"bar": "missed, with an error in a change of 37% (45% among films), against a bar of 15% and 90% for predicting no change", "least_change_taken_as_resolved": "57%"}, "Tauc gap": {"bar": "missed, with an error in a change of 23%, against a bar of 9% and 39% for predicting no change", "least_change_taken_as_resolved": "26%"}, "mean bond length": {"bar": "missed, with an error in a change of 2.7% among films, against a bar of 2% and 22% for predicting no change", "least_change_taken_as_resolved": "4%"}, "mean coordination number": {"bar": "missed, with an error in a change of 13% (15% among films), against a bar of 10% and 69% for predicting no change", "least_change_taken_as_resolved": "17%"}}}, "atoms_in_the_cell": {"Hf": 21, "O": 66, "Ta": 8, "Zr": 2}, "density_g_per_cm3": 8.197, "youngs_modulus_gpa": 123.542, "mean_coordination": 5.935, "mean_bond_length_angstrom": 2.053, "formation_energy_ev_per_atom": -3.508, "bulk_modulus_gpa": 111.597, "shear_modulus_gpa": 46.957, "failures": [], "structure_from_the_learned_potential": {"cubic_cell_side_angstrom": 10.933, "positions_angstrom": {"Hf": [[1.648, 5.756, 9.514], [2.794, 5.353, 5.585], [3.806, 8.18, 10.878], [8.22, 4.394, 1.146], [1.696, 8.743, 8.131], [9.459, 7.165, 10.065], [3.571, 2.371, 9.185], [0.399, 9.415, 5.141], [9.602, 6.631, 2.965], [10.434, 6.293, 6.726], [9.346, 3.762, 9.063], [5.983, 4.108, 6.923], [8.174, 3.397, 4.334], [5.169, 0.705, 0.635], [1.003, 3.286, 7.198], [2.257, 5.905, 1.95], [8.103, 9.085, 7.734], [4.267, 2.412, 4.072], [6.789, 1.298, 8.658], [1.237, 10.86, 10.684], [3.666, 8.081, 4.022]], "O": [[3.625, 9.318, 7.189], [4.068, 1.492, 2.313], [2.178, 3.851, 8.822], [1.46, 10.046, 1.542], [9.053, 7.244, 7.749], [6.497, 8.247, 6.873], [4.345, 4.04, 5.625], [9.847, 6.321, 4.927], [4.907, 0.823, 9.393], [10.727, 8.46, 3.45], [0.133, 0.171, 3.928], [9.695, 9.89, 6.508], [3.36, 4.002, 2.809], [4.067, 7.01, 5.803], [5.169, 8.465, 9.309], [9.031, 6.221, 0.929], [5.64, 5.91, 7.961], [7.518, 3.207, 8.39], [2.689, 1.659, 7.481], [8.898, 10.523, 2.467], [2.171, 1.638, 10.618], [8.091, 2.619, 2.335], [1.251, 10.418, 6.774], [0.269, 10.3, 8.964], [2.393, 6.397, 3.994], [6.277, 2.411, 4.283], [4.326, 2.628, 0.207], [0.823, 7.873, 6.376], [7.924, 5.471, 9.744], [10.69, 2.187, 8.613], [10.6, 5.233, 9.718], [4.815, 0.508, 5.016], [2.564, 1.483, 4.717], [2.438, 9.516, 4.637], [10.125, 4.29, 7.205], [1.467, 5.448, 7.114], [6.364, 4.244, 0.585], [9.14, 2.983, 0.003], [7.483, 10.263, 4.762], [10.128, 3.079, 4.038], [1.276, 2.196, 2.358], [10.344, 0.353, 0.58], [2.12, 6.909, 0.159], [2.171, 4.408, 0.469], [2.993, 7.119, 8.565], [0.408, 7.448, 9.029], [8.273, 1.819, 5.742], [8.303, 5.037, 3.078], [6.703, 10.731, 7.256], [7.402, 4.575, 5.749], [5.454, 8.817, 3.608], [5.721, 2.067, 6.994], [10.246, 8.471, 0.65], [0.386, 5.891, 2.296], [5.026, 3.767, 8.958], [8.708, 0.377, 8.474], [3.55, 7.553, 2.068], [1.555, 3.694, 5.256], [7.045, 1.139, 10.671], [8.241, 8.689, 9.637], [6.608, 0.088, 1.949], [4.423, 9.879, 0.737], [8.065, 8.021, 2.783], [0.132, 1.659, 6.175], [4.897, 6.358, 10.735], [2.476, 9.459, 9.885]], "Ta": [[10.402, 0.476, 7.621], [4.879, 7.769, 7.631], [2.779, 2.839, 1.349], [7.096, 9.541, 3.102], [0.671, 1.992, 4.184], [10.579, 9.705, 1.952], [5.988, 5.167, 9.917], [6.686, 0.854, 5.625]], "Zr": [[8.5, 1.137, 1.117], [3.16, 0.121, 6.179]]}}, "structure_relaxed_by_dft": {"cubic_cell_side_angstrom": 10.924, "positions_angstrom": {"Hf": [[1.649, 5.752, 9.506], [2.782, 5.351, 5.562], [3.794, 8.176, 10.877], [8.221, 4.387, 1.152], [1.691, 8.742, 8.124], [9.45, 7.163, 10.057], [3.557, 2.364, 9.168], [0.395, 9.409, 5.139], [9.604, 6.628, 2.963], [10.435, 6.298, 6.737], [9.335, 3.768, 9.052], [5.979, 4.111, 6.915], [8.17, 3.393, 4.33], [5.159, 0.718, 0.628], [1.008, 3.28, 7.193], [2.264, 5.903, 1.941], [8.096, 9.087, 7.739], [4.263, 2.424, 4.081], [6.77, 1.299, 8.649], [1.229, 10.846, 10.678], [3.66, 8.077, 4.015]], "O": [[3.621, 9.312, 7.196], [4.072, 1.518, 2.305], [2.177, 3.846, 8.817], [1.465, 10.04, 1.549], [9.044, 7.25, 7.758], [6.491, 8.237, 6.879], [4.342, 4.042, 5.615], [9.857, 6.32, 4.934], [4.891, 0.816, 9.384], [10.726, 8.446, 3.454], [0.139, 0.159, 3.918], [9.687, 9.87, 6.5], [3.349, 4.011, 2.818], [4.046, 7.004, 5.803], [5.165, 8.448, 9.316], [9.032, 6.211, 0.929], [5.63, 5.897, 7.962], [7.509, 3.208, 8.376], [2.669, 1.661, 7.464], [8.893, 10.527, 2.468], [2.186, 1.623, 10.617], [8.092, 2.616, 2.338], [1.244, 10.418, 6.779], [0.267, 10.275, 8.961], [2.395, 6.402, 3.974], [6.274, 2.41, 4.279], [4.318, 2.65, 0.189], [0.835, 7.867, 6.373], [7.918, 5.453, 9.738], [10.688, 2.186, 8.603], [10.589, 5.228, 9.712], [4.81, 0.52, 5.009], [2.564, 1.475, 4.699], [2.442, 9.512, 4.656], [10.119, 4.29, 7.203], [1.475, 5.434, 7.105], [6.355, 4.246, 0.615], [9.128, 2.971, 10.917], [7.475, 10.246, 4.754], [10.126, 3.083, 4.042], [1.267, 2.191, 2.345], [10.338, 0.351, 0.578], [2.107, 6.915, 0.158], [2.167, 4.41, 0.455], [2.99, 7.11, 8.557], [0.406, 7.432, 9.008], [8.281, 1.81, 5.744], [8.307, 5.036, 3.085], [6.692, 10.719, 7.247], [7.401, 4.574, 5.742], [5.449, 8.808, 3.609], [5.713, 2.063, 6.987], [10.251, 8.457, 0.646], [0.391, 5.873, 2.298], [5.033, 3.742, 8.945], [8.695, 0.368, 8.467], [3.554, 7.555, 2.061], [1.555, 3.68, 5.234], [7.026, 1.161, 10.656], [8.226, 8.692, 9.649], [6.604, 0.101, 1.939], [4.423, 9.879, 0.735], [8.078, 8.024, 2.763], [0.136, 1.653, 6.162], [4.858, 6.326, 10.724], [2.466, 9.439, 9.888]], "Ta": [[10.397, 0.476, 7.613], [4.865, 7.756, 7.632], [2.78, 2.843, 1.346], [7.089, 9.538, 3.082], [0.681, 1.993, 4.178], [10.573, 9.696, 1.961], [5.976, 5.144, 9.919], [6.685, 0.849, 5.614]], "Zr": [[8.492, 1.139, 1.106], [3.16, 0.111, 6.165]]}}, "run_times": ["melt and quench on the learned potential PET-MAD-S 1.6 (with VASP's single points, to correct its pressure), 6 runs (97 to 100 atoms): 3,996 to 7,739 s each on 4 vCPUs (AMD EPYC, Intel Xeon).", "r²SCAN+rVV10 relaxation in VASP, 6 runs (97 to 100 atoms): 358 to 559 s each on 16 vCPUs (AMD EPYC).", "r²SCAN response to a field in VASP, 4 runs (97 to 100 atoms): 1,640 to 1,976 s each on 16 vCPUs (AMD EPYC).", "r²SCAN+rVV10 force constants in VASP, 4 runs (97 to 100 atoms): 487 to 813 s each on 16 vCPUs (AMD EPYC, Intel Xeon).", "r²SCAN+rVV10 elastic constants in VASP, 6 runs (97 to 100 atoms): 930 to 1,490 s each on 16 vCPUs (AMD EPYC, Intel Xeon).", "HSE06 levels in VASP, 4 runs (97 to 100 atoms): 274 to 375 s each on 16 vCPUs (AMD EPYC).", "r²SCAN optical spectrum in VASP, 4 runs (97 to 100 atoms): 541 to 926 s each on 16 vCPUs (AMD EPYC, Intel Xeon)."]}